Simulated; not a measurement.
{"formula": "TlAl3(BO3)4", "space_group": "R32", "property": "spin–orbit splittings at the band edges", "method": {"name": "r²SCAN with spin–orbit coupling", "program": "dft", "known_error": "In our tests on 11 semiconductors with no atom heavier than tellurium, r²SCAN's split-off energies were typically 5% under the measured ones (in Carrier and Wei, arXiv:cond-mat/0403409), while its gaps are usually too narrow, and its spin splittings have had only one test against measurement (Sakano et al., arXiv:1205.3005)."}, "notes": ["The bands, and so the gap, were made self-consistent with spin–orbit coupling, with no atom moved.", "Coordinates of k are in the reciprocal axes of the conventional cell.", "The remaining notes are on the crystal's structure and ground state.", "The gap in r²SCAN is typically 20 to 30% too narrow, by our tests."], "structure": {"cell": {"a": 9.303, "c": 7.169}, "sites": [["Tl", "3a", 0, 0, 0], ["Al", "9d", 0.557, 0, 0], ["B", "3b", 0, 0, 0.5], ["B", "9e", 0.4454, 0, 0.5], ["O", "9e", 0.5923, 0, 0.5], ["O", "9e", 0.8516, 0, 0.5], ["O", "18f", 0.0332, 0.2184, 0.1862]], "relaxed_in": "r²SCAN", "starting_structure": "a calculated one from the Alexandria database"}, "values": {"r²SCAN_gap_without_the_coupling_eV": 2.07, "r²SCAN_gap_with_the_coupling_eV": 2.08, "valence_top_at": "near k = (0.29, 0.37, 0.29)", "conduction_bottom_at": "Γ", "valence_spin_splitting_meV": 8, "conduction_spin_splitting_meV": 0, "conduction_spin_splitting_coefficient_α_eV_Å": "under 0.05"}, "ground_state": {"method": "r²SCAN", "program": "dft", "energy_above_hull_meV_per_atom": 0, "magnetic_order": "none"}, "notes_on_the_results": {"notes": ["Without the coupling, neither edge is a threefold level that lies clear of the other bands, so no split-off energy is given.", "Spins at the valence edge: the band's two branches lie 7.9 meV apart. The edge is a valley away from the k-points at which time reversal makes them meet, so it has no linear coefficient.", "Spins at the conduction edge: the band's two branches lie within 1 meV of each other. Near Γ they have no splitting that is linear in k, or one with a coefficient under 0.05 eV Å."]}, "run_times": {"this_property": ["r²SCAN+SOC single point with band energies (20 atoms, 4×4×4 k-mesh, with a search for the band edges over many further k-points): 40 s on 16 vCPUs (Intel Xeon)."]}}